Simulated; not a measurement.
{"formula": "YBiOSe2", "space_group": "P4/nmm", "property": "dielectric response", "method": {"name": "r²SCAN perturbation theory for the field, and r²SCAN+rVV10 finite displacements for the vibrations, at 0 K", "program": "dft", "known_error": "In our tests of r²SCAN on salts of Pb or Bi, without spin–orbit coupling, the static permittivity was typically 17% from the measured one and up to 68% (12 crystals), and the electronic permittivity was typically 26% too low where it was over 10 (6 crystals)."}, "notes": ["The indices and the reflectance, at normal incidence, hold well below the gap and above the vibrations, and the polarisability is by Clausius and Mossotti's relation. A single permittivity is a mean over directions, and the single index and the reflectance follow from the mean electronic permittivity. The principal indices are listed lowest first, and the birefringence is their spread.", "Tensors have x along a and y in the plane of a and b, and a Born tensor is that of the atom at its site's listed position, with a row for each direction of the field. An element's sites are numbered in the structure's order.", "The listed frequencies are harmonic, at Γ and transverse, with each degenerate set given once. Stability away from Γ wasn't calculated.", "The remaining notes are on the crystal's structure and ground state.", "The ground state's two gaps alone don't show whether spin–orbit coupling has inverted the bands.", "Without spin–orbit coupling, the gap in r²SCAN+rVV10 of a compound of Pb, Bi or Po can be far wider than the real one, as it is in PbTe and Bi₂Te₃.", "With spin–orbit coupling a gap in r²SCAN+rVV10 is usually too narrow, unless the bands are inverted, so it needn't be nearer the real one than the gap without."], "caution": "Some of these results are doubtful; see the notes after them.", "structure": {"origin_choice": 2, "cell": {"a": 3.99, "c": 14.658}, "sites": [["Y", "2c", 0.25, 0.25, 0.0733], ["Bi", "2c", 0.25, 0.25, 0.6404], ["O", "2a", 0.75, 0.25, 0], ["Se", "2c", 0.25, 0.25, 0.4014], ["Se", "2c", 0.25, 0.25, 0.8208]], "relaxed_in": "r²SCAN+rVV10", "starting_structure": "a calculated one from the Alexandria database"}, "values": {"static_permittivity": 94.6, "electronic_permittivity": 14.8, "ionic_permittivity": 79.8, "refractive_index": 3.84, "principal_refractive_indices": [2.749, 4.284, 4.284], "birefringence": 1.535, "reflectance_below_the_gap": 0.344, "electronic_polarisability_Å3_per_formula_unit": 22.9, "static_permittivity_tensor": [[134, 0, 0], [0, 134, 0], [0, 0, 15.9]], "electronic_permittivity_tensor": [[18.4, 0, 0], [0, 18.4, 0], [0, 0, 7.56]], "born_charges_e": [{"site": "Y", "mean": 4.43, "tensor": [[4.21, 0, 0], [0, 4.21, 0], [0, 0, 4.86]]}, {"site": "Bi", "mean": 5.84, "tensor": [[7.27, 0, 0], [0, 7.27, 0], [0, 0, 2.97]]}, {"site": "O", "mean": -3.18, "tensor": [[-2.82, 0, 0], [0, -2.82, 0], [0, 0, -3.89]]}, {"site": "Se1", "mean": -5.37, "tensor": [[-7.49, 0, 0], [0, -7.49, 0], [0, 0, -1.13]]}, {"site": "Se2", "mean": -1.72, "tensor": [[-1.18, 0, 0], [0, -1.18, 0], [0, 0, -2.81]]}], "infrared_active_frequencies_cm-1": [24, 71, 73, 92, 118, 200, 342, 490], "permittivity_that_each_adds": [35.2, 24.0, 1.04, 16.2, 0.06, 1.07, 1.65, 0.6], "other_optical_frequencies_cm-1": [27, 63, 67, 95, 95, 158, 217, 234, 354, 485], "highest_polar_longitudinal_frequency_cm-1": 550}, "ground_state": {"method": "r²SCAN+rVV10", "program": "dft", "energy_above_hull_meV_per_atom": 56, "magnetic_order": "none"}, "notes_on_the_results": {"notes": ["The least direct gap is only 0.89 eV in r²SCAN+rVV10, whose gaps are usually too narrow, and spin–orbit coupling is left out, so the electronic permittivity and the figures that follow from it may be far off.", "Of the 79.8 that the ions add to the mean permittivity, 35.2 comes from the vibration at 24 cm⁻¹ (kinetic energy 43% Se, 35% Y and 16% Bi), 24.0 from that at 71 cm⁻¹ (56% Se, 24% Bi and 18% Y) and 16.2 from that at 92 cm⁻¹ (68% Se, 16% Bi and 14% Y). The polar vibrations' mean frequency, weighted by what each adds and taken over inverse squares, is 35 cm⁻¹.", "The lowest optical vibration's kinetic energy is 43% Se, 35% Y and 16% Bi, and the highest one's 86% O and 11% Y.", "Spin–orbit coupling more than halves the gap in r²SCAN+rVV10, so these values, which leave it out, may be far off.", "The structure's symmetry forbids piezoelectricity."]}, "run_times": {"this_property": ["r²SCAN+rVV10 finite-difference Γ-point phonons with their ground state, 2 runs (10 atoms): 78 s (128 k-points) and 2.4 min (392 k-points) on 16 vCPUs (Intel Xeon).", "r²SCAN DFPT permittivity and Born charges with their ground state (10 atoms, 128 k-points, 1,024-point k-mesh for the density and further k-points of its own for the field's response): 46 s on 16 vCPUs (Intel Xeon).", "Together these used 71 vCPU-minutes."]}}